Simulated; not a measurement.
{"formula": "CaMgAuGa", "space_group": "C2/m", "property": "Bader charges", "method": {"name": "r²SCAN, with Bader's analysis of the density", "program": "our DFT code", "known_error": "In our tests on over 100 crystals, our DFT code's and VASP's mean charges of an element differed by 0.01 e in the median, and by about 0.3 e at most, in perchlorates, where our DFT code's match a calculation with all the electrons."}, "notes": ["A Bader charge is not an oxidation state: in a salt it's usually smaller, and in an alloy it also counts how the atoms share the space.", "Our own script averages the atoms' charges, and gives any maximum of the density on a bond between two like atoms of a non-metal or metalloid to those atoms.", "Electrons between the atoms, as in an electride, count as an atom's unless the density has a maximum there.", "The values leave out spin–orbit coupling."], "values": {"mean_charges_e": {"Ca": 1.37, "Mg": 1.08, "Au": -2.18, "Ga": -0.27}, "mean_basin_volumes_Å3": {"Ca": 14.6, "Mg": 13.5, "Au": 37.3, "Ga": 21.3}}, "structure": {"cell": {"a": 10.291, "b": 4.499, "c": 7.522, "beta": 95.49}, "sites": [["Ca", "4i", 0.0737, 0, 0.2782], ["Mg", "4i", 0.3465, 0, 0.0607], ["Au", "4i", 0.2184, 0, 0.7224], ["Ga", "4i", 0.3734, 0, 0.4393]], "relaxed_in": "r²SCAN", "starting_structure": "a calculated one from the Open Quantum Materials Database"}, "ground_state": {"method": "r²SCAN", "program": "our DFT code", "energy_above_hull_meV_per_atom": 54, "magnetic_order": "none"}, "run_times": {"this_property": ["Our DFT code, r²SCAN single point with Bader charges (8 atoms, 576 k-points): 22 s on 16 vCPUs (Intel Xeon)."]}}